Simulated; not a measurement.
{"formula": "K3H2At3", "space_group": "P-1", "property": "spin–orbit splittings at the band edges", "method": {"name": "r²SCAN with spin–orbit coupling", "program": "dft", "known_error": "In our tests on 11 semiconductors with no atom heavier than tellurium, r²SCAN's split-off energies were typically 5% under the measured ones (in Carrier and Wei, arXiv:cond-mat/0403409), while its gaps are usually too narrow, and its spin splittings have had only one test against measurement (Sakano et al., arXiv:1205.3005)."}, "notes": ["The bands, and so the gap, were made self-consistent with spin–orbit coupling, with no atom moved.", "The crystal has an inversion, which with time reversal keeps every level twofold, so no band's spins are split.", "Coordinates of k are in the reciprocal axes of the conventional cell.", "The remaining notes are on the crystal's structure and ground state.", "The crystal's structure is within 0.1 Å of space group C2/m.", "Nearly all the compounds of At from which the hull is built are copies of like elements' compounds, so a missing competing phase is likelier than usual.", "Spin–orbit coupling, left out unless a result names it, is strong in At. In our r²SCAN tests it raised four astatides' formation energies by 0.2 eV per At atom, lowered KAtF₄'s by as much, and narrowed the astatides' gaps by up to 0.9 eV.", "The gap in r²SCAN+rVV10 is typically 20 to 30% too narrow, by our tests.", "With spin–orbit coupling a gap in r²SCAN+rVV10 is usually too narrow, so it needn't be nearer the real one than the gap without."], "values": {"r²SCAN_gap_without_the_coupling_eV": 3.98, "r²SCAN_gap_with_the_coupling_eV": 3.17, "valence_top_at": "zone-boundary point k = (0, 0, 0.5)", "conduction_bottom_at": "Γ", "valence_spin_splitting_meV": 0, "valence_spin_splitting_coefficient_α_eV_Å": 0, "conduction_spin_splitting_meV": 0, "conduction_spin_splitting_coefficient_α_eV_Å": 0}, "structure": {"cell": {"a": 5.056, "b": 5.06, "c": 12.381, "alpha": 82.04, "beta": 82.53, "gamma": 89.51}, "sites": [["K", "1a", 0, 0, 0], ["K", "2i", 0.4045, 0.3981, 0.2919], ["H", "2i", 0.4497, 0.4509, 0.5164], ["At", "1e", 0.5, 0.5, 0], ["At", "2i", 0.0918, 0.0983, 0.7016]], "relaxed_in": "r²SCAN+rVV10", "starting_structure": "a guess, made by putting other elements into another crystal's structure, with its cell estimated from like compounds, by learned potentials and a fit to DFT's volumes"}, "ground_state": {"method": "r²SCAN+rVV10", "program": "dft", "energy_above_hull_meV_per_atom": 36, "magnetic_order": "none"}, "notes_on_the_results": {"notes": ["Without the coupling, neither edge is a threefold level that lies clear of the other bands, so no split-off energy is given."]}, "run_times": {"this_property": ["r²SCAN single point (8 atoms, 32 k-points): 16 s on 4 vCPUs (Intel Xeon).", "r²SCAN single point (8 atoms, 144 k-points): 12 s on 16 vCPUs (Intel Xeon).", "r²SCAN single point with band energies (8 atoms, 32 k-points, bands at 134 k-points): 18 s on 16 vCPUs (Intel Xeon).", "r²SCAN single point with band energies (8 atoms, 32 k-points, bands at 29 k-points): 21 s on 4 vCPUs (Intel Xeon).", "r²SCAN+SOC single point with band energies (8 atoms, 32 k-points, with a search for the band edges over many further k-points): 7.1 min on 16 vCPUs (Intel Xeon).", "Together these used 2.1 vCPU-hours."]}}